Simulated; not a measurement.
{"formula": "Mn5Pt6Ga", "space_group": "Immm", "property": "electric field gradients and quadrupole couplings", "method": {"name": "r²SCAN", "program": "dft", "known_error": "These runs use the DFT code's usual PAW data, as the ground state did."}, "notes": ["The gradients are for atoms at rest. Vzz is the tensor's principal value of largest size. A coupling is the size of eQVzz/h, for the isotope's tabulated quadrupole moment Q (Stone, IAEA, INDC(NDS)-0833, 2021). A site's number counts its element's sites in the structure's order.", "Spin–orbit coupling is left out, which can move the gradients at and beside Pt. In our tests it moved some heavy elements' by next to nothing, and Bi's in Bi₂Se₃ by over half.", "The gradients are those of the magnetic state, whose order, uneven filling of the orbitals or slight distortion can give a site a gradient or an asymmetry that the structure's symmetry forbids. Where it makes a site's atoms differ, the largest is given. An NQR line leaves out the hyperfine field of that order, which would split it.", "The remaining notes are on the crystal's structure and ground state.", "A non-collinear magnetic order, of which none was calculated, may be lower.", "r²SCAN can give a metal moments that are too large, or that the real one lacks, and can choose the wrong order.", "r²SCAN's large moments on Mn made several metals' volumes over 5% too large in our tests."], "caution": "Some of these results are doubtful; see the notes after them.", "values": {"sites": {"Mn1": {"Vzz_1e21_V_per_m2": -2.16, "asymmetry": 0.45, "isotope": "55Mn", "quadrupole_coupling_size_MHz": 17.3, "highest_NQR_line_MHz": 4.99}, "Mn2": {"Vzz_1e21_V_per_m2": -2.93, "asymmetry": 0.2, "isotope": "55Mn", "quadrupole_coupling_size_MHz": 23.4, "highest_NQR_line_MHz": 6.96}, "Mn3": {"Vzz_1e21_V_per_m2": -2.62, "asymmetry": 0.12, "isotope": "55Mn", "quadrupole_coupling_size_MHz": 20.9, "highest_NQR_line_MHz": 6.24}, "Pt1": {"Vzz_1e21_V_per_m2": 16.5, "asymmetry": 0.6, "Vzz_axis": "along b"}, "Pt2": {"Vzz_1e21_V_per_m2": 16.0, "asymmetry": 0.24, "Vzz_axis": "at 41° to its shortest bond (to Mn)"}, "Ga": {"Vzz_1e21_V_per_m2": -1.64, "asymmetry": 0.49, "isotope": "69Ga", "quadrupole_coupling_size_MHz": 6.76, "highest_NQR_line_MHz": 3.51}}}, "structure": {"cell": {"a": 4.036, "b": 7.218, "c": 12.134}, "sites": [["Mn", "2a", 0, 0, 0], ["Mn", "4i", 0, 0, 0.3255], ["Mn", "4j", 0.5, 0, 0.1627], ["Pt", "4h", 0, 0.2395, 0.5], ["Pt", "8l", 0, 0.2553, 0.1654], ["Ga", "2d", 0.5, 0, 0.5]], "relaxed_in": "r²SCAN", "starting_structure": "a calculated one from the Alexandria database"}, "ground_state": {"method": "r²SCAN", "program": "dft", "energy_above_hull_meV_per_atom": 19, "magnetic_order": "ferrimagnetic", "kind_of_order_is_decided_in_this_method": false}, "notes_on_the_results": {"notes": ["By Löwdin's projections in the DFT code, Pt1's d orbitals hold 9.09 electrons, and dxy + dx²−y² − (dxz + dyz)/2 − dz² is −0.04, with z along the axis of Vzz; Pt2's d orbitals hold 9.12 electrons, and dxy + dx²−y² − (dxz + dyz)/2 − dz² is −0.04, with z along the axis of Vzz. These counts move charge from anions to cations, so they compare only between sites with like neighbours, and to about 0.03 electron. A positive imbalance makes Vzz more positive, but uneven p orbitals, which aren't counted, often outweigh it.", "The gradient at Pt1 and Pt2 is what is left of large parts that cancel.", "At Mn1, Mn2, Mn3 and Ga, a coarser mesh of k-points may change the gradient by up to a quarter, or by 0.04 × 10²¹ V/m² where it is small.", "We haven't compared a gradient at Pt1 and Pt2 with measurement, so the known error doesn't cover it.", "The remaining notes are on the crystal's structure and ground state.", "The magnetic order is undecided, since the lowest states are too close to rank with confidence."]}, "run_times": {"this_property": ["r²SCAN single point with electric field gradients (12 atoms, 1,080 k-points, spin-polarised): 1.8 min on 16 vCPUs (Intel Xeon).", "r²SCAN single point with electric field gradients on a coarser k-mesh as a check (12 atoms, 480 k-points, spin-polarised): 2.0 min on 4 vCPUs (Intel Xeon).", "r²SCAN single point (12 atoms, 480 k-points, spin-polarised): 74 s on 16 vCPUs (Intel Xeon).", "Together these used 56 vCPU-minutes."]}}